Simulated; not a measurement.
{"material": "amorphous Si₇₅Na₂₅ oxide", "nominal_atomic_percent": {"Na": 9.52, "O": 61.9, "Si": 28.57}, "how_its_cells_were_made": "The learned potential PET-MAD-S 1.6 cooled 6 melts of about 101 atoms (starting temperature 4100 to 4400 K) at 90 to 97 K/ps, with its pressure corrected to DFT's, to 45% of their starting temperature, and then to 300 K in a few ps. VASP, in r²SCAN+rVV10 without spin, then relaxed each glass's atoms and volume at 0 K. Springs kept the hot anions from pairing. So fast a quench leaves more disorder than a real glass has, and the composition may really crystallise or unmix.", "cell": "Number 1 of 6. One cell's values scatter about the glass's.", "atoms_in_the_cell": {"Na": 10, "O": 63, "Si": 29}, "structure": {"method": "A learned potential's quench, last relaxed in r²SCAN+rVV10 by our DFT code.", "cubic_cell_side_angstrom": 11.174, "positions_angstrom": {"Na": [[2.64, 3.06, 1.46], [8.24, 8.67, 5.45], [1.96, 0.24, 11.15], [0.12, 3.66, 5.9], [10.51, 6.88, 6.58], [4.75, 9.08, 0.35], [3.16, 3.19, 9.45], [5.61, 2.04, 1.96], [4.28, 10.41, 2.92], [0.85, 1.91, 8.47]], "O": [[0.72, 5.03, 0.33], [1.98, 6.7, 7.18], [3.71, 4.42, 4.25], [10.09, 0.02, 10.29], [5.91, 8.66, 6.93], [6.01, 7.68, 4.42], [10.68, 1.68, 6.7], [6.75, 4.35, 7.12], [5.11, 6.18, 6.41], [2.16, 6.54, 4.59], [6.84, 8.08, 9.33], [8.6, 9.85, 0.87], [8.57, 7.58, 7.31], [4.34, 0.35, 7.02], [8.61, 0.07, 5.66], [1.2, 7.31, 1.48], [6.11, 10.88, 1.51], [2.73, 9.55, 1.34], [0.79, 9.18, 3.2], [4.95, 2.17, 5.09], [10.13, 3.95, 10.06], [2.37, 2.36, 5.07], [1.09, 1.59, 2.82], [0.17, 9.63, 0.73], [4.69, 6.48, 0.03], [10.11, 0.55, 1.76], [5.68, 1.38, 9.14], [8.56, 3.15, 5.78], [5.03, 10.06, 9.1], [10.16, 10.48, 7.63], [10.93, 10.7, 5.08], [1.51, 4.09, 7.86], [2.29, 10.94, 4.44], [9.27, 8.9, 9.5], [6.71, 1.35, 6.83], [8.3, 6.9, 3.61], [8.79, 6.31, 9.67], [10.04, 2.29, 3.82], [3.76, 6.3, 2.45], [8.4, 4.3, 3.4], [6.22, 5.92, 2.22], [4.98, 5.1, 8.88], [2.61, 5.82, 9.58], [3.61, 1.41, 2.82], [1.55, 4.92, 2.72], [1.24, 2.54, 10.74], [10.55, 3.06, 1.36], [7.9, 11.13, 8.81], [8.09, 2.59, 8.48], [10.27, 5.53, 4.88], [6.05, 11.03, 4.89], [4.33, 7.66, 8.88], [0.06, 6.1, 8.79], [4.1, 3.81, 6.8], [4.59, 4.04, 1.13], [7.54, 1.74, 3.79], [3.09, 0.83, 9.33], [9.38, 4.68, 7.68], [6.72, 8.41, 2.01], [7.98, 10.25, 3.37], [1.24, 8.74, 5.73], [3.74, 8.25, 5.68], [10.24, 5.88, 2.23]], "Si": [[5.26, 4.85, 7.3], [4.16, 6.26, 9.69], [1.55, 5.58, 8.33], [5.23, 7.67, 5.83], [10.02, 10.56, 0.63], [9.36, 10.43, 9.03], [3.74, 3.21, 5.32], [0.1, 3.57, 11.16], [9.88, 5.25, 9.12], [4.83, 5.56, 1.42], [5.43, 0.91, 5.97], [7.12, 1.3, 8.39], [6.8, 7.17, 3.04], [10.73, 1.87, 2.42], [2.81, 5.55, 3.51], [7.32, 9.94, 1.88], [1.31, 8.92, 1.68], [4.43, 0.37, 8.68], [7.59, 0.23, 4.42], [2.38, 1.28, 3.78], [8.38, 7.68, 8.86], [9.38, 5.64, 3.6], [0.59, 5.84, 1.71], [5.57, 8.65, 8.53], [10.14, 0.28, 6.29], [2.3, 7.53, 5.84], [8.2, 3.66, 7.26], [8.6, 2.93, 4.2], [1.04, 9.9, 4.61]]}}, "density": {"method": "The volume that VASP's r²SCAN+rVV10 gave after the learned potential's quench.", "known_error": "It was 4% from the measured density (root mean square) in 45 oxide glasses and dense films.", "g_per_cm3": 2.44}, "thermal_conductivity": {"method": "Calculated by the harmonic theory of Allen and Feldman, in r²SCAN+rVV10 without spin, by our plane-wave PAW DFT code. That relaxed the cell's atoms again at its volume, to 0.003 eV/Å, and found its force constants by perturbation theory, at 500 eV and Γ. They were interpolated to 4×4×4 wavevectors, with the long-ranged forces of the Born charges. A mode's diffusivity sums its couplings to the others by the heat flux, and we gave that sum's delta function a Gaussian's standard deviation of 1.3 meV, which is four spacings of the lower half of the modes. The modes have Bose–Einstein statistics, and the structure is frozen at every temperature. Anharmonicity, the long free paths of sound waves, any electrons' heat and a film's interfaces are left out.", "known_error": "It usually reads low, and it failed its check on films. For about 55 bulk oxide glasses at room temperature, it gave a median 0.8 of the measured value, and 0.65 to 1.1 for eight in ten. About a quarter of those were measured as diffusivities, which we multiplied by our own heat capacities. For 19 oxide and nitride films the median was 0.8 too, but that range was 0.5 to 1.6, and it predicted the changes between one laboratory's films no better than assuming none. In–Zn and In–Ga–Zn oxides read 0.45 to 0.75, and no oxide of Hf or Zr could be checked. Other temperatures are nearly unchecked, and the cold values can be much lower still, as Si₃N₄'s was at 100 K.", "at_300_k_w_per_m_k": 0.94, "along_x_y_and_z_at_300_k_w_per_m_k": [0.984, 0.954, 0.883], "by_temperature_w_per_m_k": {"100 K": 0.481, "150 K": 0.661, "200 K": 0.785, "250 K": 0.873, "300 K": 0.94, "400 K": 1.03, "500 K": 1.09, "600 K": 1.13}}, "dielectric_response": {"method": "Perturbation theory in r²SCAN+rVV10 by our DFT code, on a shifted 2×2×2 mesh, with the ions' part from the harmonic modes at Γ. One soft mode can dominate that part in a cell.", "known_error": "These weren't themselves checked against measurements. In 356 oxide cells both constants were a median 2% above those of a method in VASP, whose static constant erred by about 25% against measured oxides. That one was 1.6 to 1.8 times too high for five of nine films with much La or Zr, and only 0.4 to 0.6 of the four highest measured constants, those of Nb₂O₅, SrTa₂O₆, LaLuO₃ and a bismuth borate.", "electronic_dielectric_constant": 2.27, "static_dielectric_constant": 5.37, "mean_born_charges_e": {"Na": 1.09, "O": -1.62, "Si": 3.15}}, "run_times": ["r²SCAN+rVV10 relaxation, perturbation theory with a field and Allen–Feldman sums in our DFT code (102 atoms): 436 s on 16 vCPUs (AMD EPYC)."]}